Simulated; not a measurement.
{"formula": "Rb2LiLa(BO3)2", "space_group": "P2_1/c", "property": "surface energy and band edges", "of": {"face": "(0 1 0)", "terminations": ["Rb, with B at 0.11 Å beneath it as cut", "Rb, with Li at 0.63 Å, O at 0.90 Å, O at 1.12 Å, 2 O at 1.26 Å, LaB at 1.38 Å and LaBO2 at 1.82 Å beneath it as cut"]}, "method": {"name": "r²SCAN on a slab", "program": "dft"}, "notes": ["The cut parts a slightly buckled plane of atoms, and a face that ends in the whole plane can have very different values.", "The cut breaks 12.2 Rb–O (2.89 to 3.18 Å), 4.1 La–O (2.46 to 2.68 Å), 1.4 B–O (1.39 Å) and 1.4 Li–O (1.98 Å) bonds per nm², for the two new faces together.", "The slab's two sides differ, so its energy and stress are their means, and any pair of numbers is in the order of the terminations.", "The slab is bare and stoichiometric. A learned potential (PET-OMat) chose its cut.", "The remaining notes are on the crystal's structure and ground state.", "The gap in r²SCAN is typically 20 to 30% too narrow, by our tests."], "caution": "Some of these results are doubtful; see the notes after them.", "values": {"mean_surface_energy_J_per_m2": null, "ionisation_energy_eV": null, "electron_affinity_eV": null}, "structure": {"cell": {"a": 7.233, "b": 9.775, "c": 10.201, "beta": 90.81}, "sites": [["Rb", "4e", 0.18, 0.0774, 0.0808], ["Rb", "4e", 0.2548, 0.0895, 0.4569], ["Li", "4e", 0.0583, 0.1544, 0.756], ["La", "4e", 0.3562, 0.7336, 0.2601], ["B", "4e", 0.1765, 0.7279, 0.0048], ["B", "4e", 0.3458, 0.0659, 0.7695], ["O", "4e", 0.087, 0.6817, 0.8939], ["O", "4e", 0.0873, 0.7172, 0.61], ["O", "4e", 0.1956, 0.5152, 0.2981], ["O", "4e", 0.3177, 0.2044, 0.7473], ["O", "4e", 0.3693, 0.7196, 0.0097], ["O", "4e", 0.4805, 0.5093, 0.7423]], "relaxed_in": "r²SCAN", "starting_structure": "a measured one from the Crystallography Open Database", "slab": {"atoms": 144, "thickness_A": 29.3, "surface_cell": {"a": 7.23, "b": 10.2, "gamma": 89.2}}}, "ground_state": {"method": "r²SCAN", "program": "dft", "energy_above_hull_meV_per_atom": 0, "magnetic_order": "none"}, "notes_on_the_results": {"notes": ["As cut, the slab has an electric field inside, from a polar cut or from charge that passes between its sides, and it wasn't relaxed. Another termination of this face needn't have one. Such a field tilts a slab's levels, and makes its energy depend on its thickness. So its figures are unreliable, and none is given as a value."], "on_the_method": {"known_error": "None applies, since it gives no value."}}, "run_times": {"this_property": ["The learned potential PET-OMat, first guess at the structure, which DFT may not use (48 atoms): 18 s on 4 vCPUs (Intel Xeon).", "The learned potential PET-OMat, screening and relaxations of candidate slabs, 4 runs: from 4.0 min (at most 128 atoms, 1 face) to 20 min (at most 200 atoms, 7 faces) on 16 vCPUs (AMD EPYC), summing to 41 min.", "r²SCAN relaxation in a fixed cell, 6 runs (cell with vacuum): from 48 s (96 atoms, 6 k-points, 10 steps) to 2.7 min (240 atoms, 2 k-points, 7 steps) on 16 vCPUs, summing to 9.2 min.", "r²SCAN single point, 18 runs: from 7 s (48 atoms, 18 k-points) to 20 min (144 atoms, 48 k-points, cell with vacuum) on 16 vCPUs, summing to 52 min.", "r²SCAN single point with band energies, 4 runs: from 22 s (48 atoms, 12 k-points, bands at 1 k-point) to 4.4 min (240 atoms, 6 k-points, bands at 12 k-points, cell with vacuum) on 16 vCPUs, summing to 8.2 min.", "HSE06 single point (48 atoms, 12 k-points): 37 s on 32 vCPUs (Intel Xeon).", "HSE06 single point, 3 runs (cell with vacuum): from 1.8 min (96 atoms, 4 k-points) to 3.0 min (144 atoms, 2 k-points) on 16 vCPUs (AMD EPYC), summing to 7.0 min.", "Together these used 32 vCPU-hours.", "These runs were for 5 cuts of its faces together."]}}